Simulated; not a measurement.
{"material": "P-3m1 Sb₂Te(0001) on R-3m PdCoO₂(0001)", "family": "joints between two conductors", "design": {"substrate": "PdCoO2", "film": "Sb2Te", "fit": 1}, "method": "One abrupt interface between two stoichiometric slabs in vacuum, at 0 K, with the film strained to the substrate. Indices are on the axes of each space group's standard setting. Each crystal was relaxed beforehand in r²SCAN+rVV10 in VASP. The learned potential PET-MAD ranked its faces and endings, and with D3 chose the arrangement, and but for magnetic metals and some other magnets set the film's thinning and inner displacements and each slab's far face, which DFT holds as they are. r²SCAN+rVV10 in our DFT code (PAW, 480 eV, dipole correction) relaxed up to 6 Å on each side of the interface, and the same atoms of each slab alone, for up to three pairs of endings. The values are those of the pair with the highest work of separation less the cost of its two cuts, which is the potential's less what the bare slabs gain in DFT.", "check_against_measurements": {"summary": "The works were compared with published values for 30 pairs. The 6 pairs of solid elements, whose values rest on estimated surface energies, were 0.27 J/m² off (root mean square), but the 24 of a metal on a carbide, nitride or boride, mostly measured as liquid drops and then raised by 28% (the median by which the solid metals' calculated surface energies exceed their liquids' measured surface tensions), were 1.3 J/m² too high on average, and their differences hardly beat predicting none (1.15 against 1.26 J/m²). The work functions of 41 faces, nearly all of elements, were 0.31 eV off, and 0.11 eV too low on average. Works between other compounds, and the distance, are unchecked. About a fifth of the library was added after this comparison: most of its magnets, ordered alloys and semimetals, every crystal of over 24 atoms, and those with Pr, Nd or a noble gas.", "properties": {"work of separation": {"bar": "missed, with an error in a change of 1.18 J/m², against a bar of 0.45 and 1.44 for predicting no change", "least_change_taken_as_resolved": "1.45 J/m²"}, "contact potential": {"bar": "missed, with an error in a change of 0.41 eV, against a bar of 0.30 and 0.82 for predicting no change", "least_change_taken_as_resolved": "0.45 eV"}}}, "warnings": ["Nothing tests how far the two crystals would react in time, or whether this interface could be grown. Other faces, endings or oxygen contents can give very different values."], "caution": "Some of these results are doubtful; see the notes after them.", "substrate": {"formula": "PdCoO2", "space_group": "R-3m", "lattice_lengths_A": [2.817, 2.817, 17.74], "face": "(0001)", "cells_in_the_ending": 1, "outer_planes_before_relaxing": "Pd, O at 2.0 Å, Co at 3.0 Å", "on_the_relaxed_bare_face": "each element's outermost atom lies at a depth of 0.0 Å for Pd, 2.0 Å for O and 3.0 Å for Co", "bare_work_function_eV": 4.52}, "film": {"formula": "Sb2Te", "space_group": "P-3m1", "lattice_lengths_A": [4.316, 4.316, 17.768], "face": "(0001)", "cells_in_the_ending": 1, "outer_planes_before_relaxing": "Sb, Sb at 1.5 Å", "on_the_relaxed_bare_face": "each element's outermost atom lies at a depth of 0.0 Å for Sb and 7.9 Å for Te", "note": "The lattice lengths are the unstrained crystal's, and the bare levels the strained film's.", "bare_work_function_eV": 4.32}, "fit": "3 cells of Sb₂Te(0001) on 7 of PdCoO₂(0001), with [1-100] along [41-50], in 48.1 Å² and 83 atoms; the film is strained by −0.3% and −0.3% in the plane and +0.7% along its normal", "values": {"work_of_separation_J_per_m2": 2.63, "shortest_distance_across_A": 2.46, "contact_potential_eV": -0.21}, "standard_errors": {"contact_potential_eV": 0.07}, "definitions": {"work_of_separation_J_per_m2": "The energy to part the interface into two relaxed slabs, with the film still strained.", "shortest_distance_across_A": "The shortest distance between an atom of the substrate and one of the film.", "contact_potential_eV": "The film's work function less the substrate's, on the bare faces that join.", "standard_errors": "Rough allowances for tied endings, a field in a slab, charge in r²SCAN's bands or a semimetal's gap on the k-mesh. They aren't statistical, and leave out the method's own error."}, "search": ["the learned potential PET-MAD, with D3's dispersion, relaxed 64 placings of 4 pairs of endings, and has a work of separation of 2.54 J/m² for this one", "PdCoO₂ ends, before relaxing and in one cell of its face, in Pd, O at 2.0 Å, Co at 3.0 Å", "Sb₂Te ends, before relaxing and in one cell of its face, in Sb, Sb at 1.5 Å"], "other_endings": ["in the same DFT with Sb₂Te ending in Te, Sb at 1.7 Å, which ranks 0.23 J/m² behind: contact potential −0.16 eV and work of separation 2.40 J/m², with a bare work function of 4.36 eV for Sb₂Te and Te–Pd nearest across (its joined cell's furthest atom, of Te, moved 0.17 Å)", "in the same DFT with PdCoO₂ ending in O, Co at 1.0 Å, O at 1.9 Å, which ranks 1.15 J/m² behind: contact potential −3.57 eV and work of separation 1.45 J/m², with a bare work function of 7.89 eV for PdCoO₂ and Sb–O nearest across (its joined cell's furthest atom, of Sb, moved 0.22 Å)"], "bonding": "shortest distance across 2.46 Å (Sb–Pd, the film's atom first); contacts within 1.17 times their covalent radii and 0.7 Å of both atoms' shortest: Sb–Pd 14.6 per nm² at 2.46–2.61 Å", "structure": {"cell_A": [[-1.409, 7.319, 0.0], [-5.634, -4.879, 0.0], [0.0, 0.0, 40.32]], "symbols": "O Co O Pd O Co O Pd O Co O Pd O Co O Pd O Co O Pd O Co O Pd O Co O Pd O Co O Pd O Co O Pd O Co O Pd O Co O Pd O Co O Pd O Co O Pd O Co O Pd Te Sb Te Sb Te Sb Sb Sb Sb Te Sb Te Sb Te Sb Sb Sb Sb Te Sb Te Sb Te Sb Sb Sb Sb", "substrate_atoms": 56, "positions_from_the_learned_potential_A": [[-2.82, -1.62, 6.61], [-4.23, -0.81, 7.47], [-5.63, 0.01, 8.46], [-5.63, 0.0, 10.42], [-5.63, -0.0, 12.41], [-2.81, -1.63, 13.38], [-4.24, -0.82, 14.32], [-4.21, -0.8, 16.45], [-4.22, 0.82, 6.61], [-5.63, 1.63, 7.47], [-5.63, -4.87, 8.46], [-5.63, -4.88, 10.42], [-5.63, -4.87, 12.42], [-4.23, 0.81, 13.38], [-5.64, 1.61, 14.32], [-5.64, 1.64, 16.45], [-1.41, 0.82, 6.61], [-2.82, 1.63, 7.47], [-4.22, 2.45, 8.46], [-4.22, 2.44, 10.42], [-4.23, 2.44, 12.42], [-1.41, 0.82, 13.38], [-2.82, 1.64, 14.32], [-2.81, 1.61, 16.45], [-2.82, 3.26, 6.61], [-4.23, 4.07, 7.47], [-4.22, -2.43, 8.46], [-4.22, -2.44, 10.42], [-4.22, -2.45, 12.42], [-2.82, 3.25, 13.36], [-4.21, 4.07, 14.32], [-4.23, 4.05, 16.46], [-5.63, 3.26, 6.61], [-5.63, -3.25, 7.47], [-1.41, 2.45, 8.46], [-1.41, 2.44, 10.42], [-1.41, 2.43, 12.41], [-5.64, 3.25, 13.39], [-5.65, -3.24, 14.32], [-5.62, -3.26, 16.46], [-5.63, -1.62, 6.61], [-1.41, 4.07, 7.47], [-2.82, 4.89, 8.46], [-2.81, 4.88, 10.42], [-2.82, 4.88, 12.41], [-5.63, -1.63, 13.36], [-1.41, 4.07, 14.3], [-1.41, 4.06, 16.34], [-1.41, 5.7, 6.61], [-1.41, -0.81, 7.47], [-2.82, 0.01, 8.46], [-2.81, 0.0, 10.42], [-2.82, 0.0, 12.42], [-1.41, 5.69, 13.36], [-1.39, -0.82, 14.32], [-1.42, -0.81, 16.44], [-5.17, 0.81, 33.71], [-3.3, 2.44, 32.03], [-5.64, 3.25, 30.06], [-5.17, 0.81, 28.13], [-3.29, 2.44, 26.44], [-5.64, 3.25, 23.86], [-5.19, 0.8, 22.31], [-3.3, 2.42, 20.18], [-5.63, 3.25, 18.5], [-0.94, 1.63, 33.71], [-4.7, -1.63, 32.03], [-1.41, 4.06, 30.06], [-0.94, 1.62, 28.13], [-4.7, -1.63, 26.44], [-1.41, 4.07, 23.86], [-0.95, 1.65, 22.31], [-4.66, -1.64, 20.17], [-1.41, 4.07, 18.78], [-3.76, 4.88, 33.71], [-1.89, 6.5, 32.03], [-2.82, -0.0, 30.06], [-3.76, 4.88, 28.13], [-1.88, 6.5, 26.44], [-2.82, -0.0, 23.86], [-3.74, 4.87, 22.31], [-1.87, 6.53, 20.19], [-2.81, -0.0, 18.49]], "relaxed_positions_A": [[-2.82, -1.62, 6.61], [-4.23, -0.81, 7.47], [-5.63, 0.01, 8.46], [-5.63, 0.0, 10.42], [-5.62, 0.0, 12.41], [-2.81, -1.63, 13.38], [-4.24, -0.82, 14.34], [-4.22, -0.79, 16.46], [-4.22, 0.82, 6.61], [-5.63, 1.63, 7.47], [-5.63, -4.87, 8.46], [-5.63, -4.88, 10.42], [-5.63, -4.87, 12.42], [-4.22, 0.81, 13.38], [-5.64, 1.61, 14.33], [-5.64, 1.65, 16.47], [-1.41, 0.82, 6.61], [-2.82, 1.63, 7.47], [-4.22, 2.45, 8.46], [-4.22, 2.44, 10.42], [-4.23, 2.44, 12.42], [-1.4, 0.82, 13.38], [-2.81, 1.64, 14.34], [-2.8, 1.62, 16.46], [-2.82, 3.26, 6.61], [-4.23, 4.07, 7.47], [-4.22, -2.43, 8.46], [-4.22, -2.44, 10.42], [-4.22, -2.44, 12.42], [-2.82, 3.25, 13.37], [-4.21, 4.07, 14.33], [-4.24, 4.05, 16.47], [-5.63, 3.26, 6.61], [-5.63, -3.25, 7.47], [-1.41, 2.45, 8.46], [-1.41, 2.44, 10.42], [-1.41, 2.44, 12.41], [-5.63, 3.25, 13.39], [-5.64, -3.24, 14.33], [-5.61, -3.26, 16.47], [-5.63, -1.62, 6.61], [-1.41, 4.07, 7.47], [-2.82, 4.89, 8.46], [-2.81, 4.88, 10.42], [-2.82, 4.88, 12.41], [-5.63, -1.63, 13.37], [-1.41, 4.07, 14.32], [-1.41, 4.07, 16.37], [-1.41, 5.7, 6.61], [-1.41, -0.81, 7.47], [-2.82, 0.01, 8.46], [-2.81, 0.0, 10.42], [-2.81, 0.0, 12.42], [-1.4, 5.7, 13.37], [-1.39, -0.82, 14.34], [-1.43, -0.82, 16.46], [-5.16, 0.81, 33.81], [-3.29, 2.44, 32.13], [-5.64, 3.25, 30.16], [-5.16, 0.81, 28.23], [-3.29, 2.44, 26.53], [-5.63, 3.25, 23.95], [-5.18, 0.8, 22.4], [-3.31, 2.41, 20.19], [-5.64, 3.25, 18.5], [-0.94, 1.63, 33.81], [-4.7, -1.63, 32.13], [-1.41, 4.07, 30.16], [-0.94, 1.63, 28.23], [-4.69, -1.63, 26.53], [-1.41, 4.07, 23.95], [-0.95, 1.64, 22.4], [-4.66, -1.64, 20.19], [-1.4, 4.08, 18.83], [-3.76, 4.88, 33.81], [-1.88, 6.5, 32.13], [-2.82, 0.0, 30.16], [-3.75, 4.88, 28.23], [-1.88, 6.51, 26.53], [-2.82, 0.0, 23.95], [-3.74, 4.88, 22.4], [-1.88, 6.54, 20.22], [-2.8, -0.01, 18.51]], "largest_force_eV_per_A": 0.015}, "notes_on_the_results": {"warnings": ["Sb₂Te has few states at its Fermi level, which its faces, strain or doping can therefore move, and it's calculated without spin–orbit coupling. On this k-mesh its slab shows a gap of 0.14 eV, within which that level is unsure, and the standard errors allow half of it."]}, "run_times": ["structure search with the learned potential PET-MAD and D3 (83 atoms): 187 s on 16 vCPUs (AMD EPYC).", "r²SCAN+rVV10 relaxation of a slab in our DFT code, 7 runs (27 to 83 atoms): 42 to 531 s each on 16 vCPUs (AMD EPYC, Intel Xeon).", "r²SCAN+rVV10 single point of a slab in our DFT code, 3 runs (83 atoms): 350 to 463 s each on 60 vCPUs (AMD EPYC, Intel Xeon).", "r²SCAN+rVV10 single point of a slab in our DFT code, 4 runs (27 to 56 atoms): 64 to 278 s each on 16 vCPUs (AMD EPYC)."]}